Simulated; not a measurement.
{"formula": "V3WMo4", "space_group": "P4/mmm", "property": "optical response and colour of a metal", "method": {"name": "r²SCAN", "program": "dft", "known_error": "In our tests on 21 metals, its reflectance near 633 nm missed the measured one by 4 percentage points in the median, but by 19 to 28 in copper, TiN and AuAl₂, and in an earlier test by 38 in VN."}, "notes": ["The spectrum is that of independent particles, without local fields or spin–orbit coupling. The free electrons' damping isn't calculated, but taken as 0.1 eV. The transitions between bands are smeared by 0.1 eV, and their lifetimes, which would smooth peaks and dips, are left out.", "A reflectance is a flat surface's at normal incidence, and the colour is that of its mirror reflection in daylight. They and ε are means over polarisations. The film is free-standing and has that mean ε, and the sunlight is AM1.5G. The sphere is far smaller than the wavelength, and a value for a range is a mean over photon energy.", "The lowest plasmon is taken as the first energy at which ε₁ rises through zero with an ε₂ under 2, or under 5 if that zero is sharp. The strongest peak of energy loss can lie far higher. Over 8 eV ε₁ often grazes zero, so the plasmon can be many eV wide, and another zero could have counted. Its energy hasn't been tested against measurement."], "structure": {"cell": {"a": 4.367, "c": 6.163}, "sites": [["V", "1a", 0, 0, 0], ["V", "1b", 0, 0, 0.5], ["V", "1c", 0.5, 0.5, 0], ["W", "1d", 0.5, 0.5, 0.5], ["Mo", "4i", 0, 0.5, 0.2471]], "relaxed_in": "r²SCAN", "starting_structure": "a calculated one from the Alexandria database"}, "values": {"unscreened_plasma_energy_of_free_electrons_eV": 7.47, "polarisation_of_plasmon_and_onset": "none, as they are those of the mean ε", "lowest_plasmon_eV": 11.14, "interband_onset_eV": null, "reflectance_percent": {"450 nm": 56, "550 nm": 58, "633 nm": 59, "650 nm": 60}, "permittivity_at_633_nm": {"ε1": -1.8, "ε2": 26}, "interband_ε2": {"0.5 eV": 43, "0.75 eV": 34, "1 eV": 33, "1.25 eV": 35, "1.5 eV": 32, "2 eV": 25, "3 eV": 21, "5 eV": 16}, "plasmonic_quality_−ε1/ε2_at_633_nm": 0.07, "colour_CIELAB": {"L*": 81, "a*": 0, "b*": 1, "C*": 2}, "sunlight_absorbed_by_an_opaque_piece_percent": 34, "daylight_through_a_10_nm_film_percent": 16, "width_of_hyperbolic_range_eV": 0.0, "absorption_of_a_small_sphere_in_water_um2_per_um3": {"400 to 700 nm": 10, "700 to 1350 nm": 3.9}, "mean_interband_ε2_from_800_to_2500_nm": 35}, "ground_state": {"method": "r²SCAN", "program": "dft", "energy_above_hull_meV_per_atom": 4, "magnetic_order": "none"}, "notes_on_the_results": {"notes": ["The free electrons' plasma energy is 7.47 eV (7.4 across c and 7.5 along c). The mean ε₁ first rises through zero at 2.08 eV, but with an ε₂ of 26 that is too damped to count as a plasmon. The lowest zero that is sharp, or has little loss, is the plasmon at 11.14 eV.", "Up to 8 eV, the mean ε₂ of the transitions between bands has a local peak of 27 at 4.1 eV. It is already over 1 at 0.3 eV, the lowest energy that is looked at, so no onset is given. A clear window, in which it stays under 1 just above the plasmon, is looked for only where the plasmon lies under 5 eV.", "The absorption of a small sphere of it in water has no strong, clear peak between 0.5 and 5 eV, but rises to 24 μm² per μm³ by 5 eV. The sphere's plasmon needs ε₁ near −3.5 and a small ε₂.", "From 3.90 eV to 4.02 eV, ε₁ is negative for one polarisation and positive for another, and that is the widest of several such stretches. But to count as hyperbolic it has to be larger in size than ε₂ in both, and no such range is 0.05 eV wide. Within that stretch it comes nearest at 3.98 eV, where ε is −0.64 + 26i across c and 0.62 + 26i along c."]}, "run_times": {"this_property": ["r²SCAN single point with independent-particle optics (8 atoms, 490 k-points, 77 empty bands, k·p interpolation between the k-points): 25 min on 4 vCPUs (AMD EPYC)."]}}